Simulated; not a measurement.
{"formula": "V2Ru", "space_group": "Cmcm", "property": "electric field gradients and quadrupole couplings", "method": {"name": "r²SCAN", "program": "dft", "known_error": "In our tests on 74 crystals, 83 quadrupole couplings of various elements lay typically 10% from the measured ones, and within 25% four times in five, though small ones can be far off."}, "notes": ["The gradients are for atoms at rest. Vzz is the tensor's principal value of largest size. A coupling is the size of eQVzz/h, for the isotope's tabulated quadrupole moment Q (Stone, IAEA, INDC(NDS)-0833, 2021). A site's number counts its element's sites in the structure's order."], "caution": "Some of these results are doubtful; see the notes after them.", "values": {"sites": {"V1": {"Vzz_1e21_V_per_m2": -0.54, "asymmetry": 0.77, "Vzz_axis": "along b", "isotope": "51V", "quadrupole_coupling_size_MHz": 0.678, "highest_NQR_line_MHz": 0.136}, "V2": {"Vzz_1e21_V_per_m2": -1.19, "asymmetry": 0.28, "Vzz_axis": "along a", "isotope": "51V", "quadrupole_coupling_size_MHz": 1.5, "highest_NQR_line_MHz": 0.319}, "Ru": {"Vzz_1e21_V_per_m2": 1.79, "asymmetry": 0.96, "isotope": "101Ru", "quadrupole_coupling_size_MHz": 19.9, "highest_NQR_line_MHz": 5.3}}}, "structure": {"cell": {"a": 2.962, "b": 12.651, "c": 4.227}, "sites": [["V", "4c", 0, 0.0865, 0.25], ["V", "4c", 0, 0.7499, 0.25], ["Ru", "4c", 0, 0.4176, 0.25]], "relaxed_in": "r²SCAN", "starting_structure": "a calculated one from the Alexandria database"}, "ground_state": {"method": "r²SCAN", "program": "dft", "energy_above_hull_meV_per_atom": 11, "magnetic_order": "none"}, "notes_on_the_results": {"notes": ["At V1, a coarser mesh of k-points changes the gradient by 5%.", "By Löwdin's projections, V1's d orbitals hold 3.87 electrons, and dxy + dx²−y² − (dxz + dyz)/2 − dz² is −0.12, with z along the axis of Vzz; V2's d orbitals hold 3.97 electrons, and dxy + dx²−y² − (dxz + dyz)/2 − dz² is −0.02, with z along the axis of Vzz. These counts move charge from anions to cations, so they compare only between sites with like neighbours, and to about 0.03 electron. A positive imbalance makes Vzz more positive, but uneven p orbitals, which aren't counted, often outweigh it.", "At Ru, a coarser mesh of k-points may change the gradient by up to a quarter, or by 0.04 × 10²¹ V/m² where it is small.", "Where the asymmetry is near 1, Vzz's sign and axis say little.", "The remaining notes are on the crystal's structure and ground state.", "The crystal lies 11 meV per atom above another structure of this formula, one from OQMD in space group I4/mmm."]}, "run_times": {"this_property": ["r²SCAN single point with electric field gradients (6 atoms, 4,900 k-points): 21 s on 16 vCPUs (Intel Xeon).", "r²SCAN single point with electric field gradients (6 atoms, 2,352 k-points): 44 s on 4 vCPUs (Intel Xeon).", "r²SCAN single point (6 atoms, 1,120 k-points): 22 s on 4 vCPUs (Intel Xeon).", "Together these used 10 vCPU-minutes."]}}